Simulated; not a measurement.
{"formula": "CrF2", "space_group": "P2_1/c", "property": "effective masses", "method": {"name": "r²SCAN+U without spin–orbit coupling or phonons, as the bare bands' conductivity masses, averaged over each edge's carriers at 300 K", "program": "The DFT code and BoltzTraP2 26.3.1"}, "notes": ["A carrier's mass is the harmonic mean over directions.", "The distance to the next band is the least at one k-point, among the states within 0.1 eV of the edge.", "A density-of-states mass is that of one band with both spins which would hold as many carriers.", "The moments are held in their order, which a real crystal may have lost at 300 K. Another order, even of nearly the same energy, can halve or double a heavy mass.", "These masses can depend strongly on the U, and with the same U two codes differed by a quarter in one of our tests. Real carriers in such a crystal may hop as small polarons, which are left out.", "Coordinates of k are in the reciprocal axes of the conventional cell.", "The remaining notes are on the crystal's structure and ground state.", "In our tests on five chlorides and bromides, the gap in r²SCAN with a U was up to 1.5 eV too narrow. We have tested no fluoride, whose gap may be several eV too narrow.", "r²SCAN+U can choose the wrong magnetic order, or give one to a crystal that really has none."], "caution": "Some of these results are doubtful; see the notes after them.", "values": {"electron_mass_mₑ": 3.1, "electron_masses_by_direction_mₑ": {"at 5° from c": 2.3, "along b": 2.4, "at 5° from the normal to the bc plane": 9.5}, "electron_density_of_states_mass_mₑ": 3.3, "effective_density_of_conduction_states_at_300_K_per_cm3": 1.5e+20, "conduction_bottom_at": "near k = (0.22, 0, −0.07)", "distance_to_the_next_conduction_band_of_its_spin_eV": 0.55, "distance_to_the_conduction_bottom_of_the_other_spin_eV": 0.65, "hole_mass_mₑ": 6.4, "hole_masses_by_direction_mₑ": {"at 6° from a": 3.6, "at 6° from the normal to the ab plane": 10, "along b": 11}, "hole_density_of_states_mass_mₑ": 8.0, "effective_density_of_valence_states_at_300_K_per_cm3": 5.7e+20, "valence_top_at": "Γ", "distance_to_the_next_valence_band_of_its_spin_eV": 0.0, "distance_to_the_valence_top_of_the_other_spin_eV": "over 3"}, "structure": {"cell": {"a": 3.57, "b": 4.679, "c": 5.533, "beta": 122.04}, "sites": [["Cr", "2a", 0, 0, 0], ["F", "4e", 0.2473, 0.1969, 0.7949]], "relaxed_in": "r²SCAN+U (U = 1 eV on Cr)", "starting_structure": "a measured one from the Crystallography Open Database"}, "ground_state": {"method": "r²SCAN+U", "program": "dft", "energy_above_hull_meV_per_atom": 14, "magnetic_order": "ferromagnetic"}, "notes_on_the_results": {"notes": ["Holes, whose edge lies at Γ: 3.56 mₑ at 6° from a, 10.3 at 6° from the normal to the ab plane and 10.9 along b, with a harmonic mean of 6.39. Their density-of-states mass, that of one band with both spins which would hold as many carriers as all their valleys do, is 8.01 mₑ. At the edge's own wavevector, the next band of its spin lies 0.12 eV lower. Among the states within 0.1 eV of the edge, that vertical distance falls to zero. The other spin's edge lies about 4.80 eV lower.", "HSE06 puts the conduction bottom at Γ, so the electrons' masses may differ from these.", "The gap of these bands, 1.97 eV, is well under HSE06's, 3.73, but HSE06 can overstate the gaps of such compounds, so either may be the nearer.", "The remaining notes are on the crystal's structure and ground state.", "The lowest calculated mixture of competing phases rests on the fitted energy of Cr, with which that metal's compounds are usually off by 0.1 eV for each of its atoms, and seldom by over 0.3. Alloys and other metal-rich compounds of Cr are left out in r²SCAN+U, and one of them might lower the mixture."], "on_the_method": {"known_error": "We have no test on magnets or on bands as narrow as its electrons' and holes', whose masses depend strongly on the functional and the U, and whose real carriers often hop as small polarons."}}, "run_times": {"this_property": ["r²SCAN+U single point with band energies, 4 runs (6 atoms, 512 k-points, spin-polarised): from 10 s (bands at 200 k-points) to 14 s (bands at 301 k-points) on 16 vCPUs (AMD EPYC), summing to 47 s.", "r²SCAN+U single point with band energies, 2 runs (6 atoms, 512 k-points, spin-polarised): 14 s (bands at 1 k-point) and 18 s (bands at 5 k-points) on 4 vCPUs (AMD EPYC).", "BoltzTraP2, band interpolation and Boltzmann transport (6 atoms, 4 bands, 466 irreducible k-points): 10 s on 4 vCPUs (AMD EPYC).", "Together these used 15 vCPU-minutes."]}}